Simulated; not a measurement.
{"formula": "HfZrC2", "space_group": "R-3m", "property": "phonon-limited electrical resistivity", "method": {"name": "Harmonic phonons and their coupling to the electrons by linear response in PBEsol, with spin–orbit coupling, and then the Boltzmann equation, whose result our own script scales to the converged plasma energy", "program": "dft", "known_error": "In our tests on 16 heavy metals it gave 0.6 to 1.3 times the measured resistivities, and typically 0.85 times."}, "notes": ["Hf and Zr are ordered here on sites with like surroundings, over which a real sample may mix them at random. The resistivity is the ordered model's. Scattering by disorder is left out, and can far outweigh the phonons', so the disordered alloy's may be many times higher.", "The mesh of phonons stands for a supercell 11 Å wide. The electrons' smearing of 0.4 eV, with which the phonons were calculated, can hide a weak charge-density wave. For the sums over the Fermi surface, the phonons and their coupling were interpolated onto a much denser mesh.", "The resistivity that is given without an axis is the inverse of the conductivity's mean over directions, the mean free path is a mean too, and the plasma energy a root mean square.", "In our tests on 19 superconductors, which were without spin–orbit coupling, λ in PBEsol missed the value inferred from experiment by a factor of 1.4 on average.", "It's in PBEsol since we don't run r²SCAN's linear response with spin–orbit coupling."], "caution": "Some of these results are doubtful; see the notes after them.", "structure": {"cell": {"a": 3.306, "c": 16.198}, "sites": [["Hf", "3a", 0, 0, 0], ["Zr", "3b", 0, 0, 0.5], ["C", "6c", 0, 0, 0.2513]], "relaxed_in": "r²SCAN", "starting_structure": "a calculated one from the Alexandria database"}, "values": {"resistivity_300K_microohm_cm": 15, "resistivity_by_axis_300K_microohm_cm": {"a": 15, "c": 15}, "resistivity_rise_300K_percent_per_K": 0.52, "resistivity_77K_microohm_cm": 0.93, "resistivity_of_8nm_wire_along_best_of_three_axes_300K_microohm_cm": 58, "current_weighted_mean_free_path_300K_nm": 25, "drude_lifetime_300K_fs": 32, "electronic_thermal_conductivity_by_wiedemann_franz_300K_W_per_m_K": 48, "plasma_energy_eV": 3.2, "plasma_energy_by_axis_eV": {"a": 3.2, "c": 3.2}, "root_mean_square_fermi_speed_1e6_m_per_s": 0.63, "states_of_both_spins_at_fermi_level_per_eV_per_atom": 0.12, "electron_phonon_coupling_lambda": 0.16, "transport_electron_phonon_coupling": 0.18, "phonon_energy_below_which_half_of_the_transport_coupling_lies_meV": 58, "phonon_energy_below_which_half_of_the_resistivity_at_77K_lies_meV": 18}, "ground_state": {"method": "r²SCAN", "program": "dft", "energy_above_hull_meV_per_atom": 2, "magnetic_order": "none"}, "notes_on_the_results": {"notes": ["The values aren't for the structure given, but for the one to which it relaxes again in PBEsol without spin–orbit coupling, where its volume is 2.4% smaller.", "In μΩ cm, the resistivity is 1207 times the transport coupling, λ_tr, over the square of the plasma energy in eV, times 0.74 for how fully 300 K excites the phonons, and times 0.95 for the rest: the current favours the states that scatter least, and the bands change within kT of the Fermi level. The rise with temperature and the value at 77 K are by Ziman's formula, which at 77 K lay 10 to 80% above the full Boltzmann equation in our tests.", "The wire is a square one along c, the best of three directions at right angles, whose walls scatter every electron diffusely. Wires in other directions may differ: in our two tests on cubic metals, they gave up to 7% more in NiAl, and about twice as much in ReO₃.", "The mean free path isn't scaled to the converged plasma energy, and its convergence with the mesh for the Fermi surface wasn't checked. With an eighth of the points on the mesh for the Fermi surface, the resistivity comes out within 1%, and the wire's differs by under 1%. The full mesh's density of states is within 3% of the converged one. The phonons' own mesh wasn't refined. At q = (0, 0, 1.5) and q = (0.5, 0, 0.5) in the reciprocal axes of the cell that is given, where a distortion would double the primitive cell, the phonons are merely interpolated, so an instability there could be missed."]}, "run_times": {"this_property": ["PBEsol single point (4 atoms, 196 k-points): 3 s on 4 vCPUs (AMD EPYC).", "PBEsol relaxation, 2 runs (4 atoms): 13 s (864 k-points, 6 steps) and 21 s (4,000 k-points, 5 steps) on 4 vCPUs (Intel Xeon).", "PBEsol+SOC DFPT electron–phonon coupling with its ground state, Boltzmann resistivity and Eliashberg equations (4 atoms, 972 k-points, 36-point q-mesh, 18,432-point fine k- and q-mesh): 2.6 h on 60 vCPUs (Intel Xeon).", "Together these used 154 vCPU-hours."]}}